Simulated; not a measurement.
{"formula": "ThOSe", "space_group": "P4/nmm", "property": "an insulator's optical gap, which is its quasiparticle gap less the exciton's binding", "method": {"name": "G₀W₀ with the Wannier–Mott model, starting from the crystal as relaxed in r²SCAN", "program": "dft", "as_run": ["Optical gap by G₀W₀, with the Wannier–Mott model in place of the Bethe–Salpeter equation, in the DFT code, from r²SCAN's states on its structure from r²SCAN. Spin–orbit coupling, phonons and the ions' screening are left out. G₀W₀'s gap includes the effect of the self-energy's off-diagonal terms."], "by_quantity": ["optical gap: G₀W₀ and the Wannier–Mott model, for the lowest exciton, which may be dark or indirect; with the binding by the Wannier–Mott model"], "in_general": "The lowest singlet exciton's binding energy is taken off G₀W₀'s gap from r²SCAN. Spin–orbit coupling, phonons and the ions' screening are left out. The result missed 45 measured optical gaps above 3 eV by 0.4 eV on average, against HSE06's 0.8. It averaged 0.3 eV too low above 5 eV. Those tests extrapolated the basis, where this calculation takes the DFT code's correction for it, and their errors needn't hold where compact d or f levels form a band edge. None of these tests had the self-energy's off-diagonal terms. The DFT code calculates the quasiparticle levels and solves the equation. Our own scripts extrapolate both in k-points, apply the DFT code's correction for the incomplete basis and the effect of its off-diagonal terms, subtract the binding from the gap, and use the Wannier–Mott formula for an exciton that is too wide.", "caveats": ["No parameter was fitted to measurement, but r²SCAN is G₀W₀'s usual start here because it came nearest to measured gaps in tests, which may have included this crystal."]}, "caution": "Some of these results are doubtful; see the notes after them.", "values": {"optical_gap_by_G₀W₀_and_the_Wannier–Mott_model_in_eV": "1.92 (with the binding by the Wannier–Mott model)", "energy_of_the_lowest_direct_exciton_by_G₀W₀_and_the_Wannier–Mott_model_in_eV": 1.92, "excess_of_the_least_direct_gap_over_the_band_gap_by_G₀W₀_before_the_exciton_in_eV": 0, "binding_energy_of_the_exciton_that_the_optical_gap_counts_in_eV": "0.05 (by the Wannier–Mott model)", "band_gap_by_G₀W₀_before_the_exciton_in_eV": 1.97, "is_found_to_have_a_dark_or_weak_lowest_exciton_with_no_bright_line_within_0.4_eV_(counted_as_no_if_its_brightness_isn't_calculated)": false}, "structure": {"origin_choice": 2, "cell": {"a": 4.038, "c": 7.071}, "sites": [["Th", "2c", 0.25, 0.25, 0.1876], ["O", "2a", 0.75, 0.25, 0], ["Se", "2c", 0.25, 0.25, 0.6384]], "relaxed_in": "r²SCAN", "starting_structure": "a measured one from the Crystallography Open Database"}, "notes_on_the_results": {"notes": ["Optical gap by G₀W₀, with the Wannier–Mott model in place of the Bethe–Salpeter equation, in the DFT code, from r²SCAN's states on its structure from r²SCAN. Spin–orbit coupling, phonons and the ions' screening are left out. G₀W₀'s gap includes the effect of the self-energy's off-diagonal terms.", "Band gap by G₀W₀: 1.97 eV, direct, at Γ. The band gap includes +0.12 eV from the DFT code's correction for its incomplete basis, and −0.07 eV from the self-energy's off-diagonal terms, which let the bands mix. The exciton's binding energy is calculated without either.", "The bands' curvature at r²SCAN's least direct gap suggests an exciton with a radius of 19 Å, too wide for the equation's k-meshes, so the equation wasn't tried. The Wannier–Mott model stands in, with r²SCAN's masses and an electronic permittivity of 7.53 by perturbation theory. It gives a binding energy of 0.05 eV. The exciton's brightness isn't calculated.", "Optical gap: 1.92 eV, with a numerical error of about 0.26 eV. That error's share from the basis isn't measured for this crystal, but is taken as 40% of G₀W₀'s correction for it, and at least 0.25 eV.", "r²SCAN can mix the empty f levels of Th with the d levels, which the off-diagonal terms can undo. Any remark on the bands' order is for the states before they mix.", "The compact f levels of Th converge very slowly with the basis in GW, so where they form a band edge, the gap rests on the DFT code's correction for that basis, and may be off by a few tenths of an eV. Spin–orbit coupling narrows r²SCAN's gap by 0.20 eV, which isn't included.", "The self-energy's off-diagonal terms, which G₀W₀ usually leaves out, are included here. They change its band gap by −0.07 eV, and that figure may be off by an amount that isn't measured for this crystal. But for Th their effect is less sure, and may be overstated."], "on_the_method": {"caveats": ["The bands' curvature at r²SCAN's least direct gap suggests an exciton with a radius of 19 Å, too wide for the equation's k-meshes, so the equation wasn't tried. The Wannier–Mott model stands in, with r²SCAN's masses and an electronic permittivity of 7.53 by perturbation theory. It gives a binding energy of 0.05 eV.", "The compact f levels of Th converge very slowly with the basis in GW, so where they form a band edge, the gap rests on the DFT code's correction for that basis, and may be off by a few tenths of an eV.", "The self-energy's off-diagonal terms, which G₀W₀ usually leaves out, are included here. They change its band gap by −0.07 eV, and that figure may be off by an amount that isn't measured for this crystal. But for Th their effect is less sure, and may be overstated."], "uncertainty_of_the_calculation": {"optical gap": "0.26 eV"}}}, "run_times": {"this_calculation": ["G₀W₀@r²SCAN quasiparticle energies with their ground state (6 atoms, 72 k-points, 296 bands, 100 eV screening cutoff): 33 s on 4 vCPUs (Intel Xeon).", "G₀W₀@r²SCAN quasiparticle energies with their ground state (6 atoms, 144 k-points, 296 bands, 100 eV screening cutoff): 33 s on 16 vCPUs (AMD EPYC).", "G₀W₀@r²SCAN quasiparticle energies without the basis correction, with their ground state (6 atoms, 144 k-points, 296 bands, 100 eV screening cutoff): 79 s on 4 vCPUs (Intel Xeon).", "G₀W₀@r²SCAN quasiparticle energies with the basis correction, with their ground state (6 atoms, 144 k-points, 218 bands, 100 eV screening cutoff): 95 s on 4 vCPUs (Intel Xeon).", "G₀W₀@r²SCAN quasiparticle energies with the basis correction and off-diagonal terms, with their ground state (6 atoms, 144 k-points, 269 bands, 100 eV screening cutoff): 89 s on 16 vCPUs (Intel Xeon).", "r²SCAN single point with band energies, 2 runs (6 atoms): 5 s (72 k-points, bands at 21 k-points) and 10 s (384 k-points, bands at 53 k-points) on 4 vCPUs.", "r²SCAN DFPT permittivity and Born charges with their ground state (6 atoms, 384 k-points, 1,536-point k-mesh for the field's response in a reduced basis, 2,560-point k-mesh for the sum of the electric susceptibility): 2.4 min on 16 vCPUs (Intel Xeon).", "r²SCAN+SOC single point with band energies (6 atoms, 72 k-points, with a search for the band edges over many further k-points): 6 s on 16 vCPUs (AMD EPYC).", "Together these used 87 vCPU-minutes."]}}